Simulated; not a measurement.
{"formula": "InCrSe3", "space_group": "Cmc2_1", "property": "refractive index and optical absorption", "method": {"name": "r²SCAN+rVV10 by independent particles, moved to HSE06's gap, without excitons, local fields, phonons or spin–orbit coupling", "program": "dft", "known_error": "We have no test on magnets, and in our tests on 54 other crystals with direct gaps over 1.2 eV, it missed the refractive index measured below the gap by 3% on average."}, "notes": ["In a magnet one shift for all transitions is crude, and those within an ion's own shell, which colour many such crystals, are missing. Its magnetic order, with its orbitals, has less symmetry than the given structure, and so adds to any difference between polarisations. Domains, or warmth, would average that part out. Local fields would lower the index and the absorption most for light polarised perpendicular to its layers. In our tests on four layered semiconductors, that index less the one within the layers was 0.2 to 0.6 too high, so a large birefringence may be half the real one, and a small one many times too small or of the wrong sign.", "Spin–orbit coupling, which is left out, may change the gap and this spectrum.", "HSE06 can open a false gap in a magnetic chalcogenide, pnictide or intermetallic compound of V, Cr, Fe, Co or Ni that is really a metal, or make a real gap far too wide: in one of our tests three times the measured one.", "The onsets share the error of HSE06's gap. In our tests on 44 magnetic insulators of 3d metals, HSE06 missed the measured gap, mostly an edge of absorption, by 0.7 eV on average, and was usually too wide.", "The remaining notes are on the crystal's structure and ground state.", "Without a U, the gap in r²SCAN+rVV10 of a compound with moments on an open d shell can be several times too narrow.", "r²SCAN+rVV10 can choose the wrong magnetic order, or give one to a crystal that really has none."], "caution": "Some of these results are doubtful; see the notes after them.", "structure": {"cell": {"a": 3.905, "b": 18.91, "c": 6.428}, "sites": [["In", "4a", 0, 0.1209, 0], ["Cr", "4a", 0, 0.3282, 0.0549], ["Se", "4a", 0, 0.1052, 0.3914], ["Se", "4a", 0, 0.2345, 0.7572], ["Se", "4a", 0, 0.4363, 0.2997]], "relaxed_in": "r²SCAN+rVV10", "starting_structure": "a calculated one from the Alexandria database"}, "values": {"refractive_index_at_long_wavelengths": 3.06, "electronic_permittivity": 9.36, "refractive_index_at_589_nm": 4.02, "refractive_index_at_589_nm_by_polarisation": {"along a": 4.13, "along b": 3.85, "along c": 4.08}, "birefringence_at_long_wavelengths": 0.292, "birefringence_at_589_nm": 0.296, "abbe_number": null, "onset_of_direct_absorption_at_1_per_μm_eV": 1.66, "onset_above_band_gap_eV": 0.39, "onset_of_direct_absorption_at_10_per_μm_eV": 2.1, "direct_absorption_at_589_nm_per_μm": 11, "efficiency_of_an_ideal_solar_cell_0.5_μm_thick_by_direct_absorption_percent": 21.0}, "ground_state": {"method": "r²SCAN+rVV10", "program": "dft", "energy_above_hull_meV_per_atom": 33, "magnetic_order": "antiferromagnetic"}, "notes_on_the_results": {"notes": ["Every transition is moved up by 0.44 eV, which makes the least direct gap 1.62 eV, as in HSE06. The band gap in HSE06 is 1.27 eV, and without phonons nothing is absorbed between the two.", "The transition across r²SCAN+rVV10's least direct gap is weak: its Kane energy 2|p|²/m is 0.29 eV, as a mean over polarisations (0.00 along a, 0.00 along b and 0.86 along c). The first transition at that point whose mean Kane energy is 1 eV or more lies 0.63 eV higher.", "Some polarisation reaches 1 per μm at 1.62 eV, and at 1.96 eV all of them do, a spread of 0.33 eV. By axis, it is first reached at 1.96 eV along a, 1.73 eV along b and 1.62 eV along c.", "Up to 9 eV, the mean ε₂, smoothed by 0.1 eV, has a peak of 10 at 3.8 eV.", "Light of 589 nm lies above the direct gap, so the index there is the real part of a complex one, which we haven't tested and which can change fast with the wavelength. The mean index doesn't rise from 656 nm to 486, where it is 3.65 and 3.58, so it has no Abbe number.", "Sunlight (AM1.5G) offers 36.5 mA/cm² above the band gap of 1.27 eV, of which a film 500 nm thick on a mirror, with no reflection at its front, absorbs 23.6 by direct transitions. With only the radiative loss of a perfect absorber with that gap, a film's efficiency would be 21.0%. With so indirect a gap a real film also absorbs with a phonon's help, as silicon does, and could be far more efficient.", "The order of its spins splits polarisations that the given structure makes alike, so the spread of the onsets is unsure, and the birefringence may owe something to that order."]}, "run_times": {"this_property": ["HSE06 single point with band energies, 2 runs (20 atoms, 20 k-points, bands at 6 k-points, spin-polarised): 78 to 86 s each on 32 vCPUs (AMD EPYC).", "PBEsol+U single point, 6 runs (20 atoms, 10 k-points, spin-polarised): 17 to 26 s each on 4 vCPUs (AMD EPYC), summing to 2.1 min.", "PBEsol+U search for the lowest filling of the orbitals (20 atoms, 10 k-points, spin-polarised, light settings): 25 s on 4 vCPUs (AMD EPYC).", "r²SCAN+rVV10 single point with independent-particle optics (20 atoms, 80 k-points, 258 bands, k·p interpolation between the k-points, spin-polarised): 2.4 min on 16 vCPUs (AMD EPYC).", "r²SCAN+rVV10 single point with independent-particle optics (20 atoms, 80 k-points, 1 k-point for the optics, 50 empty bands, spin-polarised): 95 s on 16 vCPUs (AMD EPYC).", "Together these used 2.7 vCPU-hours."]}}